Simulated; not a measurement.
{"title": "A matched pair for the selective deposition of Ru: Ru(EtCp)₂, with Et₂S₂ as the inhibitor, on Ru(0001) and on SiOCH", "precursor": "Ru(EtCp)₂ [bis(ethylcyclopentadienyl)ruthenium]", "inhibitor": "Et₂S₂ [diethyl disulfide]", "series": ["Selective deposition: Ru(EtCp)₂ [bis(ethylcyclopentadienyl)ruthenium], after each inhibitor, on two surfaces. The first is bare Ru(0001), and the second is methylated amorphous SiO₂ (a model of SiOCH), with 2.8 Si–CH₃ and 1.4 OH per nm²"], "method": "Plane-wave PAW DFT, on periodic slabs. Learned potentials quenched any glass and proposed the poses and paths, and r²SCAN+rVV10 refined the lowest, so it gives the structures, bond lengths and charges. The other functionals' energies are single points on those structures, with hybrids only where the slab has a gap. A lower pose or path may exist, and only a few sorts of first reaction were searched. On a layer those were up to three sorts at what is left of the surface, and one attack on the inhibitor.", "known_errors": "Such calculations failed our test of whether they predict a measured selectivity. A kinetic rule, which we fixed beforehand, turned their energies into a call of growth on one surface, on the other, or with no selectivity. It was right for 22 of 50 published cases (44%), where always saying “no selectivity” is right for 25. Of the 25 selective cases it got 6 and had 3 backwards, and it called 9 of the other 25 selective. Where all the functionals agreed it was right for 19 of 38. On 24 further cases it got 11, as does that same guess. This tests the slabs, the energies and that rule together, and says nothing of any one energy's accuracy. The simpler comparisons of rates that are given here weren't tested themselves, and neither they nor the methods' agreement should be read as a forecast of whether or where a film grows. Each surface is one small, ideal patch, which is taken to stay as it is. A rate is that of the most reactive site that was found, however scarce, so a face with few such sites can seem as reactive as one with many. Steps, grain boundaries, dirt, later reactions, the precursor's decomposition in the gas and the growth of nuclei are left out, so a ratio of first steps' rates isn't a film's selectivity. This method's transition states missed our check against measurements: r²SCAN+rVV10 put 18 of 19, mostly of small molecules on silicon and metals, lower against the gas than experiments do, and was off by 0.38 eV on average (76% of their mean size, or 3.7 decades in a rate at 250 °C), and rev-vdW-DF2 by 0.30 eV (59%). A second check judged r²SCAN+rVV10's mean errors by pass marks that we fixed beforehand. Its measurements are mostly of small molecules, and its desorptions mostly of weakly bound ones, near 200 K. The 55 free-energy barriers to desorption from metals were 22% off, mostly too high, which passes, but is no better than guessing one value for all (rev-vdW-DF2 was 30% off, mostly too low, and misses). Without Au and Ag r²SCAN+rVV10's error is 32%, which would miss. The 31 on bare oxides and graphite were 18% off, which passes (rev-vdW-DF2 was 29% off, and misses). The 20 prefactors of desorption were 1.5 decades off, mostly too high, which only just passes, but is no better than guessing one value for all. The 16 free-energy barriers to a first reaction on metals were 26% off, mostly too low, which misses (rev-vdW-DF2 was 26% off, mostly too low, and misses). The 14 free-energy barriers to a layer's decomposition on metals were 51% off, mostly too high, which misses, and is no better than guessing one value for all (rev-vdW-DF2 was 50% off, and misses). The worst was four times too high, in a perfect layer that left its fragments no free site, and 3 more layers gave no value. The 10 chances that a precursor reacts at a collision were 4.2 decades off, too high in 8, which misses, and is no better than guessing one value for all (rev-vdW-DF2 was 4.0 decades off, too high in 8, and misses). About half of those references are our estimates from the dose that saturates a face, whereas the calculation is for its best site. The 12 chances that H₂ or CH₄ reacts at a collision with a metal were 1.6 decades off, too high in 12, which passes (rev-vdW-DF2 was 1.0 decades off, too high in 10, and passes). The 43 full layers' densities were 27% off, which misses. On metals the outcome was right for 42 of 43 molecules that react on heating, and 18 of 27 that leave whole, which misses. Another 5 of its slowest cases hadn't ended. No rate was checked for a precursor of Mo, Ru or Hf, on a native oxide, or for any precursor on a layer. The SiOCH slab may not be in its lowest form. ", "definitions": "Energies are electronic ones, in eV, with no zero-point term. A binding energy, a top and a reaction energy count from the surface and the molecule apart, and are negative where they lie lower. A reaction's top is its highest saddle, or what stands in for one, and its products may lie higher still. Its barrier is that top above the whole molecule's bound state, as it's given. No barrier was searched between that state and the gas or a path's start, so the desorption barrier is taken as the binding's size. A reaction's values are those of the site where its path was followed, and its product may lie lower at another. A table of the fastest reaction's rates takes each method's own fastest at each temperature. But on a layer each reaction's way in from the gas was followed too, and gives the top where it's the harder step. A layer's loss counts from the intact layer, with any co-reactant apart. It's that of one of the better-held molecules, so a weaker one may go sooner, and the last ones later. A method that has no value for it is given r²SCAN+rVV10's in the fates. Those and the uptakes are a freshly dosed layer's, before any co-reactant. A star marks what is bound to the surface, and ·H a molecule or ligand that has taken up a hydrogen.", "rates": {"about": "Rates are by transition-state theory, from each named method's energies on r²SCAN+rVV10's structures, with a value for each temperature. The spread is the range of the methods' logarithms. rev-vdW-DF2 and optB88-vdW are close kin, so their agreement shows little. Gases are ideal, with their translation, rigid rotation, symmetry number and spin. Calculated vibrations are r²SCAN+rVV10's harmonic ones, of the whole molecule and of the surface's light atoms that it engages. A small imaginary one counts as real, and any under 50 cm⁻¹ is raised to that. Estimated vibrations come from a rule of ours, which turns a gas's rigid motions into soft vibrations and is fitted to calculated ones, so their prefactors are only typical ones. On 919 calculated states, most of them outside that fit, it misses the free energy's thermal part by 12% on average (about 13-fold in a rate at 280 °C), and by far more with bulky ligands, so it's shifted to match a like calculated state where there is one. For a bulky precursor that is bonded or reacting on an insulator's layer, that shift instead comes from fits of ours to how tightly its structure is held, made on about 4,000 calculated states. With each face left out in turn, they miss those states' thermal part by 5% on average (about threefold in a rate at 250 °C). They're less sure in the most crowded states, and at a top that is no saddle. On a conductor's layer the same fits are used, and are less sure, since they were made on insulators. They're corrected there by half of their mean miss on the clean face, for that precursor or else for others. Every site is taken to cover 0.2 nm², to match the calculated one, to ignore its neighbours and to trap each molecule that strikes it while it's empty. Desorption follows from that by detailed balance. “At once” marks a constant over kT/h, about 10¹³ s⁻¹, where this theory fails and no spread is given. A reaction's rate is how fast an unreacted site is converted for good, if that were its only reaction. A product can fall back until its by-product leaves, or until a further step uses it up, which is assumed to take a second. Only the time that a site spends unreacted is counted, so a rate can exceed that step's. A reaction with no barrier, whose product lies below the bound molecule, is taken straight from the gas, with no wait as that molecule, so its rate is an upper limit. A layer's group that leaves as a molecule counts as lost only once it's in the gas. An H atom that splits off an arriving molecule on a metal is assumed not to return. The rate includes the wait for a molecule, so it can't exceed the collisions, and methods that all reach that limit may still differ on the barrier. Tunnelling, other conformers and a weakly bound molecule's free gliding are left out, so the spread isn't the whole error. These are single steps on an ideal face, and not rates of growth.", "celsius": [150, 250, 350], "pressures_Pa": {"precursor": 10, "inhibitor": 100}}, "surfaces": {"Ru(0001)": {"is": "bare Ru(0001)", "work_function_eV": {"r²SCAN+rVV10": 5.15}}, "SiOCH": {"is": "methylated amorphous SiO₂ (a model of SiOCH), with 2.8 Si–CH₃ and 1.4 OH per nm²", "note": "This is one patch of 1.5 nm² of one glass, whose sites differ from each other and from other patches'. It has strained small rings, and hollows about 5 Å deep. Its methyls are all on top, where a real low-k film also has them inside, and often pores.", "slab's_band_edges_from_the_vacuum_eV": {"r²SCAN+rVV10": {"highest_filled": -7.73, "lowest_empty": -1.43}, "HSE06-D3(BJ)": {"highest_filled": -8.57, "lowest_empty": -1.24}}}}, "precursor_on_the_clean_surfaces": {"Ru(0001)": {"cell": "1.01 nm², 64 atoms before the gas, 3×3 k-points and 510 eV", "doubts": ["Some of these results are doubtful; see the notes after them."], "whole_molecule": {"held_by": "3 bonds between its Ru and the face's Ru and 5 bonds between its C and the face's Ru", "shortest_distances_Å": {"its Ru to the face's Ru": 2.56, "its C to the face's Ru": 2.14}, "its_most_stretched_bond": "Ru–C, by 114%", "bader_charge_of_the_bound_molecule_e": -0.38, "binding_energy_eV": {"r²SCAN+rVV10": -3.15, "rev-vdW-DF2": -2.7, "optB88-vdW": -2.62, "spread": "0.53 eV (17%)"}, "vibrations": "calculated", "desorption": {"log10_prefactor_per_second_at_250_C": 18.1, "log10_rate_constant_per_second": {"r²SCAN+rVV10": [-20.3, -13.0, -8.0], "rev-vdW-DF2": [-15.0, -8.6, -4.3], "optB88-vdW": [-14.0, -7.9, -3.7], "spread": [6.3, 5.1, 4.3]}}}, "fastest_reaction_by_r²SCAN+rVV10_at_250_C": {"equation": "Ru(EtCp)₂ → C₁₄H₁₇Ru* + H*, by C–H scission", "doubts": ["Its top is the highest structure on the lowest way through all that DFT's search calculated, and may be no true saddle.", "Some of these results are doubtful; see the notes after them."], "sort": "scission of one of its C–H bonds", "lengths_at_its_top_Å": {"C–H, parting": 1.44}, "bader_charge_of_the_gas's_atoms_at_its_end_e": -0.59, "barrier_eV": {"r²SCAN+rVV10": 0.21, "rev-vdW-DF2": 0.18, "optB88-vdW": 0.22, "spread": "0.04 eV (19%)"}, "reaction_energy_eV": {"r²SCAN+rVV10": -3.94, "rev-vdW-DF2": -3.44, "optB88-vdW": -3.31, "spread": "0.63 eV (16%)"}, "vibrations": "calculated", "log10_prefactor_per_second_at_250_C": 13.0, "notes_on_the_results": {"doubts": ["An approximate top stands in for its transition state, so its rate is rough.", "On its path the molecule comes near its periodic image, so the values include that contact."]}}, "log10_rate_of_the_fastest_reaction_per_site_per_second": {"r²SCAN+rVV10": [4.2, 4.1, 4.1], "rev-vdW-DF2": [4.2, 4.1, 4.1], "optB88-vdW": [4.2, 4.1, 4.1], "spread": [0.0, 0.0, 0.0]}, "other_reactions": [{"equation": "Ru(EtCp)₂ → Ru(EtCp)* + EtCp*", "no_result": "DFT followed it, but its top, its product or its rate was unsound, so its values are left out. As calculated it wasn't clearly faster than those that are given, though it might be."}], "notes_on_the_results": {"doubts": ["The bound molecule comes within 2.3 Å of its periodic image, so its energy includes that contact.", "The bound molecule has a bond far longer than in the gas (Ru–C, by 114%), so it's only loosely called whole. Its binding, and the barriers that count from it, are those of a molecule that has already opened or partly come apart."]}}, "SiOCH": {"cell": "1.45 nm², 109 atoms before the gas, 1×1 k-points and 540 eV", "whole_molecule": {"held_by": "no bond or hydrogen bond, going by distances", "shortest_distances_Å": {"its C to the face's H": 2.1}, "bader_charge_of_the_bound_molecule_e": 0.03, "binding_energy_eV": {"r²SCAN+rVV10": -0.84, "rev-vdW-DF2": -0.77, "optB88-vdW": -1.1, "HSE06-D3(BJ)": -0.97, "ωB97M-V": -0.9, "spread": "0.33 eV (39%)"}, "vibrations": "calculated", "desorption": {"log10_prefactor_per_second_at_250_C": 17.3, "log10_rate_constant_per_second": {"r²SCAN+rVV10": [8.6, 10.3, 11.4], "rev-vdW-DF2": [9.3, 10.9, 11.9], "optB88-vdW": [5.5, 7.8, 9.3], "HSE06-D3(BJ)": [7.0, 9.0, 10.3], "ωB97M-V": [7.8, 9.6, 10.8], "spread": [3.8, 3.1, 2.6]}}}, "fastest_reaction_by_r²SCAN+rVV10_at_250_C": {"equation": "O–H* + Ru(EtCp)₂ → O–Ru(EtCp)* + EtCpH", "doubts": ["Some of these results are doubtful; see the notes after them."], "sort": "exchange of its EtCp with the face's O–H", "lengths_at_its_top_Å": {"O–H, parting": 1.24, "H–C, forming": 1.35, "Ru–O, forming": 2.17}, "barrier_eV": {"r²SCAN+rVV10": 2.02, "rev-vdW-DF2": 1.98, "optB88-vdW": 1.91, "HSE06-D3(BJ)": 2.21, "ωB97M-V": 2.35, "spread": "0.44 eV (22%)"}, "reaction_energy_with_the_by_product_in_the_gas_eV": {"r²SCAN+rVV10": 1.98, "rev-vdW-DF2": 1.89, "optB88-vdW": 1.57, "HSE06-D3(BJ)": 1.96, "ωB97M-V": 2.02, "spread": "0.45 eV (23%)"}, "desorption_barrier_of_the_by_product_eV": {"r²SCAN+rVV10": 1.73, "rev-vdW-DF2": 1.62, "optB88-vdW": 1.71, "HSE06-D3(BJ)": 1.57, "ωB97M-V": 1.57, "spread": "0.16 eV (9%)"}, "vibrations": "calculated", "log10_prefactor_per_second_at_250_C": 12.2, "notes_on_the_results": {"doubts": ["A stretch of its way has no located saddle, and a higher one may lie there."]}}, "log10_rate_of_the_fastest_reaction_per_site_per_second": {"r²SCAN+rVV10": [-18.6, -14.5, -11.5], "rev-vdW-DF2": [-17.8, -13.6, -10.9], "optB88-vdW": [-13.9, -10.6, -8.3], "HSE06-D3(BJ)": [-18.7, -14.3, -11.4], "ωB97M-V": [-19.5, -15.1, -12.5], "spread": [5.6, 4.5, 4.2]}}}, "inhibitor_on_the_clean_surfaces": {"Ru(0001)": {"cell": "1.01 nm², 64 atoms before the gas, 3×3 k-points and 510 eV", "whole_molecule": {"held_by": "no bond or hydrogen bond, going by distances", "shortest_distances_Å": {"its H to the face's Ru": 2.16}, "bader_charge_of_the_bound_molecule_e": 0.0, "binding_energy_eV": {"r²SCAN+rVV10": -0.86, "rev-vdW-DF2": -0.65, "optB88-vdW": -0.76, "spread": "0.21 eV (24%)"}, "vibrations": "calculated", "desorption": {"log10_prefactor_per_second_at_250_C": 16.7, "log10_rate_constant_per_second": {"r²SCAN+rVV10": [6.7, 8.6, 9.9], "rev-vdW-DF2": [9.2, 10.7, 11.6], "optB88-vdW": [7.9, 9.6, 10.7], "spread": [2.5, 2.1, 1.7]}}}, "fastest_reaction_by_r²SCAN+rVV10_at_250_C": {"equation": "Et₂S₂ → C₂H₅S* + C₂H₅S*", "doubts": ["Some of these results are doubtful; see the notes after them."], "sort": "scission of its S–S bond", "bader_charge_of_the_gas's_atoms_at_its_end_e": -0.59, "reaction_energy_eV": {"r²SCAN+rVV10": -5.25, "rev-vdW-DF2": -4.71, "optB88-vdW": -4.54, "spread": "0.71 eV (14%)"}, "vibrations": "calculated", "notes_on_the_results": {"doubts": ["No barrier was found on the path to its product, so its rate is an upper limit.", "Its reaction energy is that of a lower form of the product, to which no way was calculated."]}}, "log10_rate_of_the_fastest_reaction_per_site_per_second": {"r²SCAN+rVV10": [5.4, 5.3, 5.3], "rev-vdW-DF2": [5.4, 5.3, 5.3], "optB88-vdW": [5.4, 5.3, 5.3], "spread": [0.0, 0.0, 0.0]}}, "SiOCH": {"cell": "1.45 nm², 109 atoms before the gas, 1×1 k-points and 540 eV", "whole_molecule": {"held_by": "1 hydrogen bond between its S and the face's H", "shortest_distances_Å": {"its S to the face's H": 2.23}, "bader_charge_of_the_bound_molecule_e": 0.06, "binding_energy_eV": {"r²SCAN+rVV10": -0.75, "rev-vdW-DF2": -0.71, "optB88-vdW": -0.96, "HSE06-D3(BJ)": -0.88, "ωB97M-V": -0.8, "spread": "0.25 eV (33%)"}, "vibrations": "calculated", "desorption": {"log10_prefactor_per_second_at_250_C": 17.0, "log10_rate_constant_per_second": {"r²SCAN+rVV10": [9.5, 11.0, 12.0], "rev-vdW-DF2": [10.0, 11.4, 12.3], "optB88-vdW": [7.0, 8.9, 10.2], "HSE06-D3(BJ)": [8.0, 9.7, 10.9], "ωB97M-V": [8.9, 10.5, 11.5], "spread": [3.0, 2.5, 2.1]}}}, "reactions": "None was found, of the sorts that are searched."}}, "inhibitor_layers": {"Ru(0001)": {"form": "a layer of C₂H₅S from Et₂S₂, held by S–Ru bonds (Et₂S₂ → 2 C₂H₅S*)", "molecules_in_the_cell": 4, "molecules_per_nm2": 2.5, "height_Å": 5.0, "bonds_to_the_face": {"S–Ru": {"for_each_molecule": 6.0, "mean_Å": 2.35}}, "share_of_the_face_hidden_from_above": 0.94, "widest_opening_from_above_Å": 1.0, "widest_opening_with_one_missing_Å": 5.0, "energy_of_adding_the_first_eV": {"r²SCAN+rVV10": -5.54, "rev-vdW-DF2": -4.97, "optB88-vdW": -4.79, "spread": "0.75 eV (14%)"}, "loss_by_heat": {"equation": "C₂H₅S* → C₂H₅* + S*", "doubts": ["Some of these results are doubtful; see the notes after them."], "top_eV": {"r²SCAN+rVV10": 0.58, "rev-vdW-DF2": 0.5, "optB88-vdW": 0.52, "spread": "0.08 eV (14%)"}, "reaction_energy_eV": {"r²SCAN+rVV10": 0.09, "rev-vdW-DF2": 0.03, "optB88-vdW": 0.0, "spread": "0.09 eV"}, "vibrations": "calculated and estimated", "log10_rate_of_crossing_its_top_per_molecule_per_second": {"r²SCAN+rVV10": [6.7, 7.9, 8.8], "rev-vdW-DF2": [7.6, 8.6, 9.4], "optB88-vdW": [7.4, 8.5, 9.2], "spread": [0.9, 0.7, 0.6]}, "notes_on_the_results": {"doubts": ["By r²SCAN+rVV10 at 250 °C its product mostly falls back, so its rate of crossing is an upper limit on its decomposing by this path.", "In C₂H₅S* → C₂H₅* + S* nothing was followed to the gas. Its products lie where the path ended, which may be far above their lowest places. So the molecule may decompose nearly as fast as it crosses that top.", "The layer is crowded, in that its weakest molecule gains 1.2 eV less than a lone one in r²SCAN+rVV10. Any one molecule's loss can relieve that, so a fast loss may only thin the layer."]}}}, "SiOCH": {"no_layer": "No layer was built, since by r²SCAN+rVV10 the whole molecule leaves within a second even at 100 °C, and no reaction that was found would leave a lasting product within an hour at 1 kPa and up to 400 °C."}}, "precursor_on_a_full_layer": {"Ru(0001)": {"note": "These take the layer as given, though r²SCAN+rVV10 doesn't show it to stay at 150 or 250 or 350 °C.", "cell": "1.57 nm², with 164 atoms in the slab and its layer, 2×2 k-points and a cutoff of 510 eV", "not_searched": ["The clean face's reaction Ru(EtCp)₂ → Ru(EtCp)* + EtCp* wasn't searched here."], "whole_molecule": {"held_by": "no bond or hydrogen bond, going by distances", "shortest_distances_Å": {"its H to an inhibitor's H": 2.28}, "height_of_its_Ru_above_the_undisturbed_layer's_highest_heavy_atom_Å": 3.3, "bader_charge_of_the_bound_molecule_e": 0.01, "binding_energy_eV": {"r²SCAN+rVV10": -0.61, "rev-vdW-DF2": -0.49, "optB88-vdW": -0.73, "spread": "0.24 eV (39%)"}, "vibrations": "estimated", "desorption": {"log10_rate_constant_per_second": {"r²SCAN+rVV10": [12.3, "at once", "at once"], "rev-vdW-DF2": ["at once", "at once", "at once"], "optB88-vdW": [10.8, 12.3, "at once"]}}}, "fastest_reaction_by_r²SCAN+rVV10_at_250_C": {"equation": "Ru(EtCp)₂ → C₁₄H₁₇Ru* + H*, by C–H scission", "doubts": ["Some of these results are doubtful; see the notes after them."], "sort": "scission of one of its C–H bonds", "lengths_at_its_top_Å": {"C–H, parting": 1.58}, "barrier_eV": {"r²SCAN+rVV10": 1.01, "rev-vdW-DF2": 0.99, "optB88-vdW": 0.97, "spread": "0.04 eV (4%)"}, "reaction_energy_eV": {"r²SCAN+rVV10": -0.02, "rev-vdW-DF2": 0.11, "optB88-vdW": -0.12, "spread": "0.23 eV"}, "vibrations": "estimated", "log10_prefactor_per_second_at_250_C": 13.0, "notes_on_the_results": {"doubts": ["By r²SCAN+rVV10 at 250 °C its H could return within a second, so its rate holds only if that H is carried off.", "Its saddle wasn't followed down to the reactants and the products.", "The search moved inhibitors by up to 2.6 Å across the face, and the energies include that. No barrier to those moves was calculated, so the layer may block more than this shows."]}}, "log10_rate_of_the_fastest_reaction_per_site_per_second": {"r²SCAN+rVV10": [-4.7, -4.1, -3.6], "rev-vdW-DF2": [-5.8, -5.0, -4.4], "optB88-vdW": [-2.7, -2.5, -2.3], "spread": [3.1, 2.5, 2.1]}}}, "precursor_on_a_layer_with_one_molecule_missing": {"Ru(0001)": {"note": "These take the layer as given, though r²SCAN+rVV10 doesn't show it to stay at 150 or 250 or 350 °C.", "cell": "1.57 nm², with 148 atoms in the slab and its layer, 2×2 k-points and a cutoff of 510 eV", "not_searched": ["No further reaction was searched, since in the learned potential the precursor reacts freely with the face itself."], "whole_molecule": {"held_by": "no bond or hydrogen bond, going by distances", "shortest_distances_Å": {"its C to the face's Ru": 2.63}, "height_of_its_Ru_above_the_undisturbed_layer's_highest_heavy_atom_Å": 0.6, "bader_charge_of_the_bound_molecule_e": -0.06, "binding_energy_eV": {"r²SCAN+rVV10": -1.31, "rev-vdW-DF2": -0.97, "optB88-vdW": -1.26, "spread": "0.34 eV (26%)"}, "vibrations": "estimated", "desorption": {"log10_prefactor_per_second_at_250_C": 18.2, "log10_rate_constant_per_second": {"r²SCAN+rVV10": [4.0, 6.7, 8.6], "rev-vdW-DF2": [8.1, 10.0, 11.3], "optB88-vdW": [4.6, 7.2, 9.0], "spread": [4.1, 3.3, 2.7]}}}, "fastest_reaction_by_r²SCAN+rVV10_at_250_C": {"equation": "Ru(EtCp)₂ → C₁₄H₁₇Ru* + H*, by C–H scission", "doubts": ["Some of these results are doubtful; see the notes after them."], "sort": "scission of one of its C–H bonds", "lengths_at_its_top_Å": {"C–H, parting": 1.5}, "barrier_eV": {"r²SCAN+rVV10": 0.59, "rev-vdW-DF2": 0.54, "optB88-vdW": 0.63, "spread": "0.09 eV (15%)"}, "top_eV": {"r²SCAN+rVV10": -0.72, "rev-vdW-DF2": -0.43, "optB88-vdW": -0.63, "spread": "0.29 eV (40%)"}, "reaction_energy_eV": {"r²SCAN+rVV10": -1.66, "rev-vdW-DF2": -1.3, "optB88-vdW": -1.45, "spread": "0.36 eV (22%)"}, "vibrations": "estimated", "log10_prefactor_per_second_at_250_C": 12.6, "notes_on_the_results": {"doubts": ["By r²SCAN+rVV10 at 250 °C its H could return within a second, so its rate holds only if that H is carried off."]}}, "log10_rate_of_the_fastest_reaction_per_site_per_second": {"r²SCAN+rVV10": [4.2, 4.1, 4.0], "rev-vdW-DF2": [4.1, 3.4, 2.6], "optB88-vdW": [4.2, 4.1, 3.9], "spread": [0.1, 0.7, 1.4]}}}, "comparison": {"about": "These are calculated steps on ideal slabs, and no forecast of whether or where a film grows, even where the methods agree. A rule that we built on such steps called 22 of 50 published cases of selective deposition rightly (44%), where always saying “no selectivity” gets 25. What follows comes from the same states as the rates above. The precursor's uptake is how often an empty site gains it for at least a second. Where the bound molecule stays that long, every collision is assumed to count, less any that a calculated saddle before that state turns back. Otherwise it's the collisions times the chance of its likeliest reaction that leaves its central atom there. It has a range where a product can fall back or carry that atom off, or where the whole molecule, if it ignored its neighbours, would fill most sites but leaves within a second, as the further step that uses that state up takes a second or no time. Where r²SCAN+rVV10 has a by-product leave within that second, its calculated exit is the further step, and gives no range. By our own criterion the inhibitor stays where a lone molecule takes the layer's form within 100 s at 100 Pa, and then can't return to the gas within a second. A form that loses an H to a metal, or an acidic one to a bare metallic nitride's N or a metal's adsorbed O (whose hop to the metal is assumed), stays instead unless it's over 0.2 eV uphill in free energy, with that H adsorbed or gone as H₂ at 0.1 Pa, and always where we lack the H's energy. The layer is then taken to be complete, unless heat removes one of its molecules, or takes one over the top of a scission on a metal (other than a β hydrogen's), within a second, which may only thin it, and the precursor then has no rate. Nor has it where a form that wouldn't last crosses such a top, or loses one of two fragments other than H, sooner than it returns to the gas. Otherwise, where no form stays the surface is taken to be clean, though a few molecules may still break there, and where only another form does, whose layer wasn't calculated, the precursor has no rate. A layer is full by our own cut-off on what a further molecule gains, and a missing molecule's site is as it was before the inhibitor came. Further bonds, cross-links and reactions of a molecule's leftover ligands are left out, and only a few sorts of loss were searched. A form that has given off a by-product is assumed not to return, though on a hydroxylated oxide it might, by taking a neighbouring OH's proton.", "the_inhibitor's_fate": {"Ru(0001)": {"r²SCAN+rVV10": ["thins or decomposes", "thins or decomposes", "thins or decomposes"], "rev-vdW-DF2": ["thins or decomposes", "thins or decomposes", "thins or decomposes"], "optB88-vdW": ["thins or decomposes", "thins or decomposes", "thins or decomposes"]}, "SiOCH": {"r²SCAN+rVV10": ["doesn't stay", "doesn't stay", "doesn't stay"], "rev-vdW-DF2": ["doesn't stay", "doesn't stay", "doesn't stay"], "optB88-vdW": ["doesn't stay", "doesn't stay", "doesn't stay"], "HSE06-D3(BJ)": ["doesn't stay", "doesn't stay", "doesn't stay"], "ωB97M-V": ["doesn't stay", "doesn't stay", "doesn't stay"]}}, "log10_of_the_precursor's_uptake_on_Ru(0001)_over_that_on_SiOCH": {"without the inhibitor": {"r²SCAN+rVV10": ["18.8 to 22.8", 18.6, 15.6], "rev-vdW-DF2": ["19.1 to 22.0", 17.8, 15.0], "optB88-vdW": ["14.4 to 18.1", 14.7, 12.4], "spread": [4.7, 3.9, 3.2]}}, "at_250_C": {"the inhibitor": "By r²SCAN+rVV10, on Ru(0001) the inhibitor thins or decomposes, and on SiOCH it doesn't stay. On Ru(0001) heat breaks up a better-held molecule of the layer in very roughly 10^-8 s (C₂H₅S* → C₂H₅* + S*, +0.1 eV), though its fragments may rejoin. What that leaves can differ from the calculated gap.", "without the inhibitor": "By r²SCAN+rVV10, on Ru(0001) the precursor binds by 3.2 eV and stays, and is assumed to be taken up at every collision, which is an upper limit, as any barrier on its way in is left out. On Ru(0001) its bound state already has a bond far longer than in the gas, and so is partly reacted. On SiOCH the precursor is taken up by reacting (O–H* + Ru(EtCp)₂ → O–Ru(EtCp)* + EtCpH), at under 10^-10 s⁻¹. On SiOCH part of that reaction's way has no calculated top, so the rate may be too high. Its calculated uptake is at least tenfold faster on Ru(0001) by all 3 methods."}}, "run_times": {"about": "Measured hours of all the calculations that this pair draws on, most of which other records share. A card is a GPU.", "programs": ["dft", "dft", "PET-MAD-S 1.6.0", "dft-python", "simple-dftd3 1.7"], "r²SCAN+rVV10": {"core_hours": 1615.98, "card_hours": 0.3}, "rev-vdW-DF2": {"core_hours": 169.98}, "optB88-vdW": {"core_hours": 142.13}, "HSE06-D3(BJ)": {"core_hours": 1.24, "card_hours": 0.03}, "ωB97M-V": {"core_hours": 4.19, "card_hours": 0.08}, "searches, and other runs": {"core_hours": 438.8, "card_hours": 0.14}}}